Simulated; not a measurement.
{"formula": "V2O5", "space_group": "C2/m", "property": "band gap under pressure", "method": {"name": "r²SCAN+rVV10, from cells of slightly less and more volume with the shape and atoms relaxed, at 0 K", "program": "dft", "known_error": "In our tests of r²SCAN on nine mostly stiff crystals without moments, the gap's dE/d ln V was on average 1.0 eV from the measured one and its dE/dP 7 meV per GPa, though a soft crystal's error per GPa can be many times that."}, "notes": ["The remaining notes are on the crystal's structure and ground state.", "The gap in r²SCAN+rVV10 is typically 20 to 30% too narrow, by our tests."], "caution": "The crystal's structure or ground state is in some doubt; see the notes after the results.", "values": {"gap_slope_with_pressure_meV_per_GPa": -75.5, "gap_slope_with_log_volume_eV": 3.6, "least_direct_gap_slope_with_log_volume_eV": 2.04, "hydrostatic_bulk_modulus_GPa": 47.7}, "measured": ["Measured on V2O5 (Pmmn): bulk modulus 50 GPa."], "structure": {"cell": {"a": 11.509, "b": 3.539, "c": 4.241, "beta": 90.38}, "sites": [["V", "4i", 0.1483, 0, 0.1091], ["O", "2a", 0, 0, 0], ["O", "4i", 0.1467, 0, 0.4811], ["O", "4i", 0.3186, 0, 0.9988]], "relaxed_in": "r²SCAN+rVV10", "starting_structure": "a calculated one from the Materials Project"}, "ground_state": {"method": "r²SCAN+rVV10", "program": "dft", "energy_above_hull_meV_per_atom": 15, "band_gap_eV": 1.91, "magnetic_order": "none"}, "notes_on_the_results": {"notes": ["With 2% less and more volume (steps of 0.02 in ln V), and the shape and atoms relaxed, the pressure changes by +1.07 and −0.84 GPa, which is a bulk modulus of 47.7 GPa. Each 1% of volume changes a by −0.09%, b by 0.06% and c by 1.03%, and the angles too.", "The r²SCAN+rVV10 gap changes by −73 meV when squeezed and by +71 meV when stretched, so dE/d ln V is 3.60 eV and dE/dP is −75.5 meV per GPa.", "The least direct gap changes by −38 meV when squeezed and by +43 meV when stretched, so its dE/d ln V is 2.04 eV and its dE/dP is −42.8 meV per GPa.", "The remaining notes are on the crystal's structure and ground state.", "The crystal's relaxation began in space group P-1 with 14 atoms in the primitive cell, and ended within 0.03 Å of the higher symmetry of space group C2/m.", "The crystal lies 15 meV per atom above another structure of this formula, one from our own calculations in space group P4/n."]}, "run_times": {"this_property": ["r²SCAN+rVV10 relaxation in a fixed cell, 7 runs (7 atoms, 480 k-points): from 6 s (1 step) to 13 s (5 steps) on 16 vCPUs (AMD EPYC), summing to 63 s.", "r²SCAN+rVV10 single point with band energies, 3 runs (7 atoms, 120 k-points): from 7 s (bands at 94 k-points) to 7 s (bands at 75 k-points) on 4 vCPUs (AMD EPYC), summing to 21 s.", "Together these used 18 vCPU-minutes."]}}